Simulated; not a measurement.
{"material": "amorphous SiO₂/largely crystalline HfO₂ with an oxide layer of 75% Ce and 25% Al", "family": "dipole layers between amorphous silica and largely crystalline hafnia", "design": {"dopant": "Al", "codopant": "Ce", "share": 75}, "added_cations_1e14_per_cm2": {"Al": 1.81, "Ce": 5.44}, "method": "Learned potentials made this structure. NEP89 quenched the two films, and PET-MAD relaxed them, and then, with every mass set to 25 u, melted the middle of the stack at 5000 K, held it at 3200 K for 4.5 ps, cooled it to 1400 K in 9 ps and then to 100 K, and relaxed it. r²SCAN at 500 eV (PAW, Γ point, dipole correction) then relaxed it for up to 12 steps, towards 0.12 eV/Å. Atoms tagged 0 stayed where the potentials put them, and those tagged 2 moved as one body. The undoped stacks' and crystalline oxides' values were calculated beforehand in the DFT code, with the same PAW files. A threshold shift is the vacuum step of a blank, which is the same stack with a layer of HfO₂, less this stack's.", "check_against_measurements": "This method missed its check: for six elements, differences between mean shifts were 0.32 V off, where 0.25 was allowed and predicting no change gives 0.44. That supports a large change's direction, and not its size. The other quantities are unchecked. Measured with Al alone, in other stacks: +40 mV for each 10¹⁴/cm² (Suarez-Segovia et al., IEEE Electron Device Letters), and +0.12 V for 0.56 nm of its oxide (Zheng et al., IEEE Transactions on Electron Devices, 2022). No measured shift was compared for Ce.", "limits": "There is no silicon channel, gate metal or fixed charge, and the layer was put at the interface by hand. The potentials have no explicit long-range electrostatics. PET-MAD's energies favour large dipoles more than r²SCAN's do, so it probably exaggerates differences between layers. The slab's free faces can set its gap. The melt's height is fixed by an assumed volume for each oxide, which the added thickness mostly repeats.", "note": "This is one small glass. Its step scatters from glass to glass by 0.6 to 1.2 V, depending on the layer, so only the mean of many is a prediction. A state's shares are as the DFT code divides it among the atoms, and another division would give other shares.", "zero_of_the_shifts": "The blank only adds HfO₂ to HfO₂, which should shift nothing, yet its vacuum step lies 0.26 ± 0.05 V from that of the stack with no layer, for an unknown cause. So the zero of these shifts is unsure by about that much, and those from the blank were mostly more negative than the measured ones.", "threshold_shift_of_all_cells_V": {"mean": -0.369, "standard_error": 0.062, "cells": 121, "mean_from_the_stack_with_no_layer": -0.102}, "r2SCAN": {"vacuum_step_hafnia_less_silica_eV": -1.097, "slab_gap_eV": 1.303, "highest_filled_state_shares": {"Si": 0.0, "O": 0.95, "Hf": 0.04, "Al": 0.0, "Ce": 0.0}, "lowest_empty_state_shares": {"Si": 0.0, "O": 0.03, "Hf": 0.0, "Al": 0.0, "Ce": 0.97}, "threshold_shift_V": -0.686, "largest_force_left_eV_per_angstrom": 0.097, "dopants": {"Al": {"effective_coordination_number": 3.91, "oxygen_bond_angstrom": 1.758, "share_of_its_oxygens_on_Si": 0.38, "share_of_its_oxygens_on_Hf": 0.5}, "Ce": {"effective_coordination_number": 4.74, "oxygen_bond_angstrom": 2.213, "share_of_its_oxygens_on_Si": 0.59, "share_of_its_oxygens_on_Hf": 0.23}}, "Si_O_Si_bridges": 39, "oxygens_on_one_Si": 18, "O_O_bonds": 0}, "structure_from_the_learned_potentials": {"cell_angstrom": [10.5, 10.5, 29.0], "elements": "Si Si Si O O Si O Si O O O O O Si O Si O Si O O O Si O O Si O O O O O Si Si Si O Si Si O Si O O O O Si O Si O O O O O Si Si O O O Si Si O O O Si O O Si O O O O O O O O O O Hf O Hf Hf Hf O O Hf O O O O O O Hf Hf O Hf Hf O O Hf Hf O O Hf Hf Hf O O O Hf O Hf O Hf Hf O O O O O Hf O O Hf O O O O O O O O O O Hf O O O O O Hf O O Hf O O O Hf Al O O O Al O Ce O O O O Ce O O O O Ce Ce Ce O O O Ce", "tags": "01111111100001010101110111110010001100111110011111000000000100001001011121112222112112211221212212122121211122121112112211112121121122212122222111111111111111111111111", "positions_angstrom": [[6.223, 4.49, 6.39], [6.012, 4.281, 9.459], [8.423, 3.24, 10.887], [3.952, 2.724, 12.558], [7.53, 6.775, 12.402], [1.283, 5.631, 10.617], [1.037, 4.89, 9.206], [0.921, 5.807, 13.43], [0.759, 7.172, 10.386], [4.187, 0.811, 5.74], [7.568, 8.087, 5.842], [6.368, 3.982, 7.918], [7.666, 4.291, 5.642], [5.94, 6.978, 12.546], [9.73, 7.758, 7.323], [1.307, 0.424, 15.245], [4.166, 2.169, 7.934], [6.483, 2.821, 16.202], [9.373, 4.705, 7.577], [8.507, 3.643, 12.445], [2.767, 0.644, 18.485], [4.182, 0.718, 15.51], [4.89, 8.663, 6.195], [9.544, 8.735, 14.372], [7.282, 0.433, 11.456], [5.088, 5.62, 9.401], [5.649, 8.356, 13.364], [6.736, 9.73, 10.445], [3.679, 10.112, 8.033], [10.27, 10.38, 7.05], [6.93, 9.475, 8.854], [9.988, 9.17, 8.064], [6.169, 7.696, 6.65], [6.127, 0.39, 8.215], [4.029, 6.516, 10.199], [4.784, 2.035, 11.382], [9.416, 6.224, 5.293], [9.2, 7.764, 5.788], [9.718, 3.324, 9.911], [0.582, 5.106, 11.96], [4.857, 7.314, 11.342], [1.935, 9.296, 11.21], [1.787, 8.369, 9.898], [8.571, 9.499, 8.741], [10.389, 3.931, 8.589], [8.183, 10.187, 12.583], [8.07, 1.638, 10.693], [7.42, 4.364, 10.234], [3.177, 7.653, 9.383], [4.208, 4.747, 16.288], [9.216, 4.729, 5.947], [3.746, 9.859, 6.413], [6.428, 7.874, 8.274], [5.076, 3.48, 5.785], [2.205, 9.547, 5.873], [0.645, 10.102, 5.717], [0.906, 2.618, 6.048], [0.977, 9.071, 8.684], [0.717, 1.18, 5.245], [5.234, 3.16, 10.296], [3.995, 2.358, 6.314], [5.842, 6.102, 6.352], [2.51, 2.918, 5.922], [4.596, 0.791, 8.696], [4.227, 0.901, 10.279], [0.59, 2.769, 7.668], [10.373, 3.712, 5.371], [2.654, 1.323, 15.492], [10.183, 8.895, 5.022], [8.229, 9.984, 16.504], [6.008, 1.204, 12.089], [2.89, 5.598, 10.892], [9.772, 4.624, 22.156], [2.778, 8.607, 18.119], [8.076, 4.804, 18.385], [1.015, 3.274, 20.195], [1.023, 0.489, 22.449], [6.272, 8.398, 23.546], [2.768, 3.151, 23.548], [6.272, 9.872, 22.157], [7.451, 7.456, 15.242], [9.75, 2.181, 19.814], [6.271, 1.899, 21.963], [0.907, 0.753, 20.246], [4.49, 8.503, 20.043], [4.52, 1.854, 23.921], [1.022, 1.86, 23.921], [4.544, 0.772, 20.317], [6.277, 2.116, 19.83], [9.771, 3.153, 23.548], [2.773, 9.874, 22.162], [9.771, 7.417, 19.898], [6.268, 3.15, 23.548], [4.547, 10.09, 16.578], [1.022, 7.108, 23.922], [9.775, 8.402, 23.55], [4.581, 9.973, 18.6], [2.772, 1.902, 21.963], [5.465, 5.622, 13.299], [4.521, 0.488, 22.448], [4.519, 5.736, 22.442], [7.937, 9.875, 18.642], [6.275, 7.148, 21.959], [2.747, 5.969, 18.37], [8.017, 1.855, 23.919], [1.039, 9.971, 18.627], [4.487, 5.982, 20.284], [2.794, 2.143, 19.813], [8.023, 7.105, 23.915], [1.021, 5.741, 22.445], [6.244, 7.292, 19.831], [1.018, 4.302, 23.975], [6.225, 5.871, 18.387], [7.944, 3.27, 19.856], [6.356, 3.43, 17.724], [4.52, 4.296, 23.969], [1.046, 4.685, 18.741], [1.019, 5.994, 20.328], [9.778, 1.904, 21.965], [2.772, 8.4, 23.548], [9.765, 8.762, 18.295], [6.294, 8.698, 18.311], [5.092, 2.037, 15.806], [8.098, 0.733, 20.278], [8.02, 4.297, 23.971], [8.062, 5.974, 20.234], [9.774, 9.874, 22.161], [8.014, 8.483, 20.133], [7.863, 2.058, 16.065], [6.271, 4.621, 22.156], [2.815, 7.33, 19.85], [9.759, 0.852, 18.172], [4.523, 7.103, 23.915], [2.77, 7.151, 21.961], [9.782, 7.154, 21.962], [2.622, 3.476, 18.263], [8.02, 5.736, 22.444], [1.082, 8.53, 20.052], [2.768, 4.624, 22.16], [8.021, 0.486, 22.448], [4.524, 9.544, 23.973], [8.02, 9.546, 23.974], [1.024, 9.55, 23.978], [4.419, 4.754, 18.303], [9.164, 1.025, 16.465], [3.246, 8.142, 15.004], [9.821, 6.094, 18.366], [2.153, 5.033, 14.102], [2.284, 8.23, 16.44], [6.431, 3.873, 14.96], [3.373, 8.927, 13.178], [10.461, 1.256, 15.37], [8.364, 5.284, 16.401], [1.301, 7.381, 13.121], [10.002, 5.823, 14.24], [9.535, 7.155, 16.235], [1.036, 7.019, 16.394], [1.279, 9.769, 16.432], [4.472, 0.08, 14.057], [6.296, 0.726, 18.415], [7.192, 9.323, 14.635], [4.071, 4.131, 14.355], [10.355, 8.995, 12.615], [1.446, 10.189, 13.791], [4.612, 3.264, 19.759], [9.868, 3.582, 18.275], [7.874, 5.118, 13.93]]}, "structure_after_r2SCAN": {"cell_angstrom": [10.5, 10.5, 29.0], "elements": "Si Si Si O O Si O Si O O O O O Si O Si O Si O O O Si O O Si O O O O O Si Si Si O Si Si O Si O O O O Si O Si O O O O O Si Si O O O Si Si O O O Si O O Si O O O O O O O O O O Hf O Hf Hf Hf O O Hf O O O O O O Hf Hf O Hf Hf O O Hf Hf O O Hf Hf Hf O O O Hf O Hf O Hf Hf O O O O O Hf O O Hf O O O O O O O O O O Hf O O O O O Hf O O Hf O O O Hf Al O O O Al O Ce O O O O Ce O O O O Ce Ce Ce O O O Ce", "tags": "01111111100001010101110111110010001100111110011111000000000100001001011121112222112112211221212212122121211122121112112211112121121122212122222111111111111111111111111", "positions_angstrom": [[6.223, 4.49, 6.39], [6.018, 4.231, 9.464], [8.442, 3.17, 10.874], [3.9, 2.585, 12.533], [7.543, 6.67, 12.319], [1.278, 5.602, 10.588], [1.052, 4.887, 9.169], [0.921, 5.678, 13.388], [0.753, 7.146, 10.36], [4.187, 0.811, 5.74], [7.568, 8.087, 5.842], [6.368, 3.982, 7.918], [7.666, 4.291, 5.642], [5.961, 6.835, 12.491], [9.73, 7.758, 7.323], [1.302, 0.186, 15.206], [4.166, 2.169, 7.934], [6.482, 2.59, 16.091], [9.373, 4.705, 7.577], [8.55, 3.528, 12.438], [2.772, 0.359, 18.405], [4.18, 0.5, 15.44], [4.89, 8.663, 6.195], [9.533, 8.579, 14.284], [7.296, 0.384, 11.444], [5.089, 5.568, 9.402], [5.647, 8.161, 13.39], [6.723, 9.693, 10.44], [3.679, 10.112, 8.033], [10.27, 10.38, 7.05], [6.926, 9.471, 8.845], [9.988, 9.17, 8.064], [6.169, 7.696, 6.65], [6.127, 0.39, 8.215], [4.026, 6.474, 10.169], [4.792, 1.964, 11.369], [9.416, 6.224, 5.293], [9.2, 7.764, 5.788], [9.734, 3.302, 9.905], [0.556, 5.041, 11.9], [4.86, 7.26, 11.321], [1.958, 9.216, 11.194], [1.796, 8.328, 9.859], [8.571, 9.499, 8.741], [10.389, 3.931, 8.589], [8.187, 10.1, 12.556], [8.096, 1.567, 10.662], [7.421, 4.293, 10.249], [3.181, 7.61, 9.346], [4.237, 4.519, 16.25], [9.216, 4.729, 5.947], [3.746, 9.859, 6.413], [6.428, 7.874, 8.274], [5.076, 3.48, 5.785], [2.205, 9.547, 5.873], [0.645, 10.102, 5.717], [0.906, 2.618, 6.048], [0.977, 9.071, 8.684], [0.717, 1.18, 5.245], [5.229, 3.112, 10.3], [3.995, 2.358, 6.314], [5.842, 6.102, 6.352], [2.51, 2.918, 5.922], [4.596, 0.791, 8.696], [4.233, 0.846, 10.275], [0.59, 2.769, 7.668], [10.373, 3.712, 5.371], [2.645, 1.07, 15.466], [10.183, 8.895, 5.022], [8.258, 9.718, 16.435], [6.038, 1.175, 12.086], [2.881, 5.586, 10.888], [9.782, 4.319, 22.067], [2.794, 8.334, 18.035], [8.089, 4.521, 18.307], [1.025, 2.984, 20.098], [1.033, 0.184, 22.36], [6.282, 8.092, 23.456], [2.778, 2.846, 23.459], [6.282, 9.566, 22.067], [7.511, 7.222, 15.122], [9.761, 1.901, 19.736], [6.282, 1.594, 21.874], [0.907, 0.46, 20.159], [4.504, 8.212, 19.952], [4.53, 1.549, 23.832], [1.032, 1.554, 23.832], [4.556, 0.474, 20.222], [6.295, 1.818, 19.758], [9.782, 2.848, 23.459], [2.783, 9.569, 22.073], [9.788, 7.118, 19.819], [6.279, 2.844, 23.458], [4.57, 9.859, 16.483], [1.032, 6.802, 23.832], [9.785, 8.097, 23.461], [4.594, 9.688, 18.518], [2.782, 1.596, 21.873], [5.469, 5.468, 13.199], [4.532, 0.182, 22.358], [4.53, 5.43, 22.352], [7.946, 9.593, 18.582], [6.285, 6.842, 21.87], [2.749, 5.687, 18.291], [8.028, 1.549, 23.83], [1.047, 9.687, 18.561], [4.498, 5.684, 20.186], [2.812, 1.854, 19.73], [8.033, 6.799, 23.826], [1.031, 5.435, 22.356], [6.258, 7.01, 19.745], [1.028, 3.996, 23.885], [6.249, 5.595, 18.309], [7.952, 2.984, 19.765], [6.391, 3.168, 17.62], [4.53, 3.99, 23.88], [1.059, 4.391, 18.646], [1.022, 5.697, 20.235], [9.788, 1.598, 21.875], [2.783, 8.094, 23.459], [9.773, 8.474, 18.218], [6.315, 8.415, 18.22], [5.08, 1.819, 15.724], [8.112, 0.444, 20.194], [8.03, 3.992, 23.881], [8.087, 5.678, 20.138], [9.784, 9.569, 22.072], [8.026, 8.193, 20.052], [7.834, 1.767, 15.941], [6.281, 4.316, 22.067], [2.824, 7.042, 19.768], [9.76, 0.576, 18.093], [4.533, 6.797, 23.825], [2.781, 6.846, 21.872], [9.793, 6.848, 21.873], [2.648, 3.189, 18.187], [8.031, 5.431, 22.354], [1.097, 8.243, 19.967], [2.779, 4.318, 22.07], [8.032, 0.18, 22.359], [4.534, 9.239, 23.884], [8.03, 9.241, 23.884], [1.034, 9.244, 23.889], [4.433, 4.482, 18.259], [9.16, 0.789, 16.406], [3.274, 7.921, 14.94], [9.839, 5.815, 18.266], [2.137, 4.883, 14.041], [2.302, 7.967, 16.365], [6.432, 3.658, 14.866], [3.391, 8.729, 13.112], [10.465, 1.032, 15.323], [8.38, 5.053, 16.303], [1.309, 7.258, 13.078], [10.01, 5.689, 14.2], [9.571, 6.95, 16.207], [1.078, 6.741, 16.301], [1.265, 9.491, 16.349], [4.453, -0.096, 13.965], [6.315, 0.442, 18.329], [7.203, 9.126, 14.583], [4.08, 3.981, 14.298], [10.373, 8.872, 12.558], [1.444, 9.984, 13.734], [4.637, 2.967, 19.679], [9.872, 3.29, 18.177], [7.878, 4.984, 13.916]]}, "run_times": ["melt and quench of 2 cells with the learned potential PET-MAD, 64 runs (167 atoms): 2,063 to 5,557 s each on 4 vCPUs (AMD EPYC, Intel Xeon).", "r²SCAN relaxation, 128 runs (167 atoms): 404 to 10,695 s each on 16 vCPUs (AMD EPYC, Intel Xeon).", "HSE06 single point, 3 runs (167 atoms): 471 to 1,102 s each on 16 vCPUs (AMD EPYC, Intel Xeon)."]}